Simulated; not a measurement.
{"formula": "Rb2Hg3S4", "space_group": "Ibam", "property": "point defect", "of": {"defect": "Ba on Rb's site"}, "method": {"name": "r²SCAN+rVV10 supercell at one k-point, searched from several starting structures in PBEsol, corrected for its size, and set against HSE06's band edges", "program": "VASP 6.6.1, with our DFT code for the band edges and the permittivity, and pydefect 0.10.1 for the correction"}, "notes": ["Charges from +1 to −1 were calculated, in a supercell of 54 atoms whose images lie 11.3 Å apart. There, at one mean-value k-point, away from Γ, VASP relaxed eleven defect structures with PBEsol, and then, with r²SCAN+rVV10, the best at each charge that the defect held. A relaxation stops, often at its first step in the second functional, once it is predicted to gain under 4 meV more in the first or 8 meV in the second, and that gain is counted. One that runs out of steps may have up to 50 meV left. The size correction (after Kumagai and Oba) uses a static permittivity of 9 to 28 by axis.", "This Ba has its usual valence at a charge of +1, so at −1 the last electrons may be trapped on the host's atoms beside it. Only the nearest neighbours are listed, so longer bonds may be left out. HSE06 often makes so wide a gap too narrow, by a few tenths of an eV or, in the widest, by over 2 eV, so levels may lie further from one edge or both than is given, and one just inside the true gap may be missed. The edges' error also passes into the formation energies of charged states, and of those with a shallow or localised carrier.", "The remaining notes are on the crystal's structure and ground state.", "The gap in r²SCAN+rVV10 is typically 20 to 30% too narrow, by our tests."], "caution": "Some of these results are doubtful; see the notes after them.", "structure": {"cell": {"a": 6.2, "b": 11.28, "c": 14.029}, "sites": [["Rb", "8j", 0.2379, 0.3797, 0], ["Hg", "4a", 0, 0, 0.25], ["Hg", "8g", 0, 0.3435, 0.25], ["S", "16k", 0.2256, 0.1316, 0.1354]], "relaxed_in": "r²SCAN+rVV10", "starting_structure": "a calculated one from the Open Quantum Materials Database"}, "values": {"host_band_gap_eV": 2.73, "stable_charges": [1, -1], "transition_levels": [{"charges": "+1/-1", "above_valence_band_eV": 2.29, "below_conduction_band_eV": 0.44}], "formation_energy_with_fermi_level_at_valence_band_top_eV": {"+1": -0.94, "-1": 3.63}, "formation_energy_with_fermi_level_in_mid_gap_eV": 0.42, "growth_for_these_energies": {"favours_the_defect": "most", "chemical_potentials_from_elements_at_0_K_eV": {"Ba": -4.65, "Rb": -2.24}, "in_equilibrium_with": ["elemental Hg", "solid BaHgS₂ from the Materials Project"]}}, "ground_state": {"method": "r²SCAN+rVV10", "program": "our DFT code", "energy_above_hull_meV_per_atom": 0, "magnetic_order": "none"}, "notes_on_the_results": {"notes": ["Aligned by the mean electrostatic potential, HSE06's valence-band top lies 0.39 eV below r²SCAN+rVV10's, and its conduction-band bottom 0.24 eV above r²SCAN+rVV10's, whose gap is 2.11 eV with the supercell's settings. These values leave out spin–orbit coupling, which hardly changes the ground state's gap. Unless it is said below, a deep level stays put while those edges move, so its depth changes by that edge's shift.", "The level (+1/−1) takes more than one electron at once (negative U), and there the charge 0 lies 0.26 eV higher with its electron self-trapped (and its self-interaction taken out).", "At a charge of +1, it has 8 S at 3.29 to 3.68 Å, 4 Hg at 3.82 to 4.19 Å and 1 Rb at 4.09 Å, where Rb had 8 S at 3.38 to 3.70 Å, 4 Hg at 3.83 to 4.10 Å and 1 Rb at 4.01 Å. At a charge of −1, it has 7 S at 3.14 to 3.38 Å, 4 Hg at 3.74 to 4.27 Å and 1 Rb at 3.94 Å, where Rb had 8 S at 3.38 to 3.70 Å, 4 Hg at 3.83 to 4.10 Å and 1 Rb at 4.01 Å (of which 1 S is now 3.92 Å away), and lies 0.4 Å off the site, and 2 S atoms have moved 0.7 Å off their sites.", "The following capture's numbers are only for information, and aren't settled, since one of its two states is never stable. At a charge of 0 the defect can capture a hole from the valence-band top, which frees 2.54 eV. The atoms then move, by 5.1 amu^½ Å in mass-weighted distance, and give 1.02 eV to phonons, so the emission peaks at 1.53 eV. Of that relaxation, 0.23 eV is the correction for the cell's size, mostly for the ions' polarisation beyond it. The motion and its forces are only those within the cell. By the forces that set off that motion, the phonons' mean energy is 22 meV, and so the Huang–Rhys factor is 47. That makes the band 0.35 eV wide at half its height in the cold, and 0.55 eV at 300 K. The two states' parabolas cross 0.57 eV up, which is the classical barrier to capture without light. Any error in HSE06's gap passes into these energies. This capture is at the level (+1/0), 2.54 eV above the valence-band top and 0.19 eV below the conduction-band bottom. That isn't among the levels above, since the state at a charge of 0 misses being stable by 0.26 eV where it comes nearest. In that state the electron traps itself. 38% of its orbital is on one Hg, with 50% in all on four S nearby. The Hg's 4 bonds to S, of 2.58 to 2.61 Å, lengthen by between 0.25 and 0.28 Å.", "At a charge of −1 the extra electrons spread widely from each of the search's usual starting structures that settled in PBEsol, whose conduction band lies too low. So four distorted starting structures were relaxed again at a k-point where that band lies 0.48 eV higher. The lowest structure that kept those electrons localised was relaxed in r²SCAN+rVV10 at the usual k-point, and kept them there too.", "With the Fermi level at the valence-band top, the formation energy is 1.60 eV at a charge of 0. By these runs that charge is never stable.", "With the Fermi level less than 0.94 eV above the valence-band top its energy is below zero, so it would form until it had pushed the Fermi level back."], "on_the_method": {"known_error": "Twenty donors' levels were 0.15 eV from measured ones on average, but the seven deeper than 0.1 eV were 0.4 off and the worst 1.4; formation energies were 0.5 eV off for Schottky and Frenkel pairs, nearly all in halides, and a like calculation of neutral oxygen vacancies was 0.8 eV off."}}, "run_times": {"this_property": ["Our DFT code, r²SCAN single point, 2 runs (18 atoms): 13 s (24 k-points) and 29 s (80 k-points) on 4 vCPUs (Intel Xeon).", "Our DFT code, r²SCAN single point with band energies, 2 runs (18 atoms, 24 k-points): 11 s (bands at 33 k-points) and 16 s (bands at 59 k-points) on 16 vCPUs (Intel Xeon).", "Our DFT code, r²SCAN single point with band energies (18 atoms, 45 k-points, bands at 4 k-points): 19 s on 4 vCPUs (Intel Xeon).", "Our DFT code, HSE06 single point with band energies (18 atoms, 24 k-points, bands at 2 k-points): 3.3 min on 16 vCPUs (Intel Xeon).", "Our DFT code, r²SCAN DFPT Γ-point phonons, permittivity and Born charges with their ground state (18 atoms, 45 k-points, further k-points of its own for the field's response): 2.4 min on 16 vCPUs (Intel Xeon).", "pydefect, finite-size charge corrections, 17 runs: 2 to 4 s each on 4 vCPUs (AMD EPYC), summing to 44 s.", "Its runs, timed or not, include those on the perfect crystal, and any on an element, but not those behind its hull of competing phases."]}}